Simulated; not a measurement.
{"formula": "AgCrTiSe4", "space_group": "Ima2", "property": "band gap", "method": {"name": "HSE06, without phonons or spin–orbit coupling", "program": "dft", "known_error": "In our tests on 44 magnetic insulators of 3d metals, HSE06 missed the measured gap, mostly an edge of absorption, by 0.7 eV on average, and was usually too wide."}, "notes": ["Whether the gap is direct is judged in the zone of the magnetic cell, which is twice as large as the crystal's primitive cell and folds its bands.", "HSE06 can open a false gap in a magnetic chalcogenide, pnictide or intermetallic compound of V, Cr, Fe, Co or Ni that is really a metal, or make a real gap far too wide: in one of our tests three times the measured one.", "The remaining notes are on the crystal's structure and ground state.", "r²SCAN can choose the wrong magnetic order, or give one to a crystal that really has none."], "caution": "The crystal's structure or ground state is in some doubt; see the notes after the results.", "values": {"band_gap_eV": 0.57, "gap_type": "direct", "least_direct_gap_eV": 0.57}, "structure": {"cell": {"a": 7.717, "b": 10.744, "c": 7.555}, "sites": [["Ag", "4b", 0.25, 0.1236, 0], ["Cr", "4a", 0, 0, 0.4944], ["Ti", "4b", 0.25, 0.746, 0.2248], ["Se", "4b", 0.25, 0.5104, 0.2183], ["Se", "4b", 0.25, 0.5143, 0.7736], ["Se", "8c", 0.0214, 0.7386, 0.9888]], "relaxed_in": "r²SCAN", "starting_structure": "a calculated one, made by putting other elements into a structure from the Materials Project or the Crystallography Open Database and relaxing it with the learned potential PET-OMat"}, "ground_state": {"method": "r²SCAN", "program": "dft", "energy_above_hull_meV_per_atom": 12, "band_gap_eV": 0.22, "magnetic_order": "antiferromagnetic"}, "notes_on_the_results": {"notes": ["The remaining notes are on the crystal's structure and ground state.", "Calculated moments can open a gap as narrow as this crystal's in one that is really a metal, as r²SCAN's do in TaSe₂, though a real gap may also be wider."]}, "run_times": {"this_property": ["HSE06 single point with band energies, 3 runs (28 atoms, 18 k-points, spin-polarised): from 3.7 min (bands at 9 k-points) to 5.7 min (bands at 11 k-points) on 32 vCPUs (AMD EPYC), summing to 15 min.", "PBEsol+U single point, 6 runs (28 atoms, 4 k-points, spin-polarised): 20 to 32 s each on 4 vCPUs (AMD EPYC), summing to 2.8 min.", "PBEsol+U search for the lowest filling of the orbitals (28 atoms, 4 k-points, spin-polarised, light settings): 30 s on 4 vCPUs (AMD EPYC).", "HSE06 single point with band energies (28 atoms, 18 k-points, bands at 9 k-points, spin-polarised): 20 min on 32 vCPUs (AMD EPYC).", "Together these used 19 vCPU-hours."]}}